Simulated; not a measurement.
{"material": "amorphous SiO₂/largely crystalline HfO₂ with an oxide layer of 50% Ce and 50% Cs, at 3.6×10¹⁴ cations/cm²", "family": "thinner and thicker dipole layers between amorphous silica and largely crystalline hafnia", "design": {"dopant": "Ce", "codopant": "Cs", "share": 50, "cations": 4}, "added_cations_1e14_per_cm2": {"Ce": 1.81, "Cs": 1.81}, "method": "Learned potentials made this structure. NEP89 quenched the two films, and PET-MAD relaxed them, and then, with every mass set to 25 u, melted the middle of the stack at 5000 K, held it at 3200 K for 4.5 ps, cooled it to 1400 K in 9 ps and then to 100 K, and relaxed it. r²SCAN at 500 eV (PAW, Γ point, dipole correction) then relaxed it for up to 12 steps, towards 0.12 eV/Å. Atoms tagged 0 stayed where the potentials put them, and those tagged 2 moved as one body. The undoped stacks' and crystalline oxides' values were calculated beforehand in the DFT code, with the same PAW files. A threshold shift is the vacuum step of a blank, which is the same stack with a layer of HfO₂, less this stack's. The blank's layer has as many cations as this one. What HSE06 adds to the blank is taken from a blank with eight. No cell was tested for whether bonds still join the silica to the hafnia.", "check_against_measurements": "At this dose the method failed its check. With La, Al and Y, mean shifts from the blank were 0.165 V off, where predicting no shift gives 0.166, though the three came out in the measured order. From the stack with no layer, which wasn't the check's zero, they were 0.05 V off. The measured values were interpolated or scaled from other doses, and the other elements and quantities are unchecked at this one. No measured shift was compared for Ce. No measured shift was compared for Cs.", "limits": "There is no silicon channel, gate metal or fixed charge, and the layer was put at the interface by hand. The potentials have no explicit long-range electrostatics. PET-MAD's energies favour large dipoles more than r²SCAN's do, so it probably exaggerates differences between layers. The slab's free faces can set its gap. The melt's height is fixed by an assumed volume for each oxide, which the added thickness mostly repeats.", "note": "This is one small glass. Its step scatters from glass to glass by 0.6 to 1.2 V, depending on the layer, so only the mean of many is a prediction. A state's shares are as the DFT code divides it among the atoms, and another division would give other shares.", "zero_of_the_shifts": "The blank only adds HfO₂ to HfO₂, which should shift nothing, yet its vacuum step lies 0.21 ± 0.05 V from that of the stack with no layer, for an unknown cause. So the zero of these shifts is unsure by about that much, and those from the blank were mostly more negative than the measured ones.", "threshold_shift_of_all_cells_V": {"mean": -0.886, "standard_error": 0.075, "cells": 119, "mean_from_the_stack_with_no_layer": -0.658}, "r2SCAN": {"vacuum_step_hafnia_less_silica_eV": -0.782, "slab_gap_eV": 1.049, "highest_filled_state_shares": {"Si": 0.0, "O": 0.95, "Hf": 0.05, "Ce": 0.0, "Cs": 0.0}, "lowest_empty_state_shares": {"Si": 0.0, "O": 0.04, "Hf": 0.0, "Ce": 0.96, "Cs": 0.0}, "threshold_shift_V": -1.153, "largest_force_left_eV_per_angstrom": 0.111, "dopants": {"Ce": {"effective_coordination_number": 4.78, "oxygen_bond_angstrom": 2.205, "share_of_its_oxygens_on_Si": 0.33, "share_of_its_oxygens_on_Hf": 0.67}, "Cs": {"effective_coordination_number": 7.11, "oxygen_bond_angstrom": 3.121, "share_of_its_oxygens_on_Si": 0.59, "share_of_its_oxygens_on_Hf": 0.76}}, "Si_O_Si_bridges": 40, "oxygens_on_one_Si": 15, "O_O_bonds": 0}, "structure_from_the_learned_potentials": {"cell_angstrom": [10.5, 10.5, 28.0], "elements": "Si O O O O Si Si O O O Si O Si O O Si Si O Si Si O O O O O O O Si O O Si O O O O O O O Si O Si Si O O Si O Si O O O O Si O O O O Si O O O Si O O Si O O Si O O Si Si Si O Hf Hf O O O O O O O O Hf O Hf O O O O O Hf O Hf O Hf O O O O O Hf Hf O O Hf Hf O O O O O Hf Hf O O O O Hf Hf O O O O Hf Hf O O O O Hf Hf O O Hf Hf O Hf Hf O O O Hf O O O Ce Cs Ce O O Cs O", "tags": "000001011011011100101010101100101100001101100101011011011110000110100100221222121111112221212121122121112212111222111122122112111222222112212211111111111", "positions_angstrom": [[2.89, 8.423, 5.635], [7.888, 6.806, 5.983], [8.286, 2.009, 6.962], [9.665, 8.575, 5.487], [4.387, 8.602, 5.06], [1.42, 3.028, 11.93], [6.776, 9.222, 8.517], [4.184, 4.043, 8.773], [4.668, 5.08, 13.21], [8.072, 8.752, 7.653], [3.121, 10.208, 15.982], [0.051, 5.991, 10.177], [1.938, 3.24, 6.702], [6.728, 0.097, 9.351], [6.474, 6.702, 12.106], [9.302, 5.134, 9.66], [1.843, 8.073, 8.176], [3.144, 2.26, 6.223], [7.385, 7.165, 10.783], [1.388, 6.0, 6.177], [5.77, 2.345, 10.327], [4.971, 0.527, 5.47], [0.06, 6.14, 14.365], [1.742, 9.541, 5.278], [6.738, 3.779, 12.453], [8.966, 5.626, 8.172], [8.008, 5.688, 10.446], [5.879, 5.19, 12.166], [0.643, 9.047, 7.635], [0.4, 2.81, 6.398], [9.956, 1.931, 9.951], [2.182, 4.626, 5.939], [3.273, 8.833, 16.871], [5.509, 4.933, 10.602], [7.006, 9.18, 5.225], [5.868, 2.868, 5.914], [1.496, 6.551, 7.708], [10.315, 5.756, 5.879], [0.784, 7.409, 13.674], [6.568, 7.946, 9.577], [8.16, 8.385, 6.058], [5.27, 0.861, 9.396], [8.866, 0.983, 10.612], [10.125, 0.452, 6.007], [8.85, 5.644, 6.548], [2.643, 3.376, 10.913], [0.329, 9.528, 6.097], [1.793, 8.077, 9.791], [4.987, 1.571, 7.974], [0.408, 4.186, 12.388], [1.379, 7.102, 12.168], [9.874, 1.693, 6.979], [8.533, 8.174, 11.246], [4.136, 0.144, 10.128], [2.157, 7.042, 5.2], [6.89, 1.214, 12.61], [5.966, 2.366, 12.041], [2.582, 5.697, 10.071], [0.684, 1.867, 11.055], [5.635, 9.435, 7.39], [4.702, 1.822, 6.381], [6.578, 3.609, 8.276], [3.113, 8.473, 7.252], [1.42, 6.69, 10.606], [8.872, 3.34, 19.286], [1.97, 3.516, 8.287], [2.768, 4.188, 9.521], [10.328, 1.296, 8.464], [8.047, 4.34, 6.084], [5.582, 3.819, 9.469], [7.188, 3.207, 6.806], [5.518, 9.542, 5.776], [3.492, 2.138, 21.113], [10.491, 0.667, 22.506], [1.768, 2.404, 17.503], [6.988, 2.137, 21.117], [5.237, 4.624, 22.882], [5.243, 7.066, 22.933], [5.168, 3.485, 19.091], [5.244, 9.874, 22.879], [8.717, 8.546, 19.274], [5.024, 7.146, 15.237], [5.217, 2.654, 15.347], [3.521, 4.62, 18.836], [4.436, 10.232, 15.048], [9.044, 2.153, 17.842], [10.489, 4.665, 20.925], [10.486, 7.388, 21.12], [10.497, 9.916, 20.921], [7.229, 2.553, 16.996], [1.744, 9.871, 22.876], [3.885, 3.513, 14.144], [3.489, 4.666, 20.927], [3.646, 9.695, 18.786], [10.49, 2.14, 21.119], [6.993, 9.639, 18.77], [8.502, 0.485, 18.724], [3.49, 7.386, 21.123], [8.738, 4.625, 22.881], [9.093, 0.975, 16.037], [6.994, 7.384, 21.114], [3.225, 6.718, 15.808], [10.317, 10.115, 15.193], [0.451, 1.124, 18.246], [1.744, 1.813, 22.929], [3.492, 0.667, 22.504], [5.96, 8.889, 15.211], [8.736, 7.069, 22.94], [4.496, 2.335, 12.634], [2.55, 4.932, 14.994], [3.204, 0.797, 17.276], [3.496, 9.911, 20.922], [6.99, 5.918, 22.509], [8.738, 3.255, 21.408], [7.374, 9.439, 14.023], [1.873, 3.506, 19.163], [3.521, 3.414, 17.153], [9.515, 3.52, 9.748], [6.989, 0.669, 22.508], [8.739, 8.504, 21.405], [3.182, 6.182, 17.731], [1.737, 4.621, 22.881], [8.744, 9.878, 22.873], [5.404, 0.534, 18.451], [0.476, 4.226, 14.424], [1.739, 8.502, 21.405], [1.741, 0.185, 15.294], [0.443, 3.309, 16.423], [5.19, 8.576, 19.266], [5.238, 1.818, 22.935], [5.239, 3.257, 21.407], [5.243, 8.503, 21.406], [1.734, 7.063, 22.935], [6.99, 9.914, 20.924], [10.485, 5.917, 22.511], [5.305, 2.296, 17.43], [9.046, 3.639, 14.576], [1.741, 3.255, 21.405], [3.487, 5.916, 22.512], [9.537, 0.816, 13.608], [8.738, 1.817, 22.934], [6.991, 4.662, 20.926], [10.332, 9.734, 18.742], [2.054, 7.804, 14.616], [1.754, 9.025, 19.224], [6.838, 9.024, 16.907], [8.526, 10.082, 12.206], [2.656, 10.128, 12.24], [7.814, 2.076, 14.661], [2.01, 2.727, 13.476], [10.331, 8.736, 13.655], [9.723, 5.928, 18.295], [10.319, 9.07, 16.88]]}, "structure_after_r2SCAN": {"cell_angstrom": [10.5, 10.5, 28.0], "elements": "Si O O O O Si Si O O O Si O Si O O Si Si O Si Si O O O O O O O Si O O Si O O O O O O O Si O Si Si O O Si O Si O O O O Si O O O O Si O O O Si O O Si O O Si O O Si Si Si O Hf Hf O O O O O O O O Hf O Hf O O O O O Hf O Hf O Hf O O O O O Hf Hf O O Hf Hf O O O O O Hf Hf O O O O Hf Hf O O O O Hf Hf O O O O Hf Hf O O Hf Hf O Hf Hf O O O Hf O O O Ce Cs Ce O O Cs O", "tags": "000001011011011100101010101100101100001101100101011011011110000110100100221222121111112221212121122121112212111222111122122112111222222112212211111111111", "positions_angstrom": [[2.89, 8.423, 5.635], [7.888, 6.806, 5.983], [8.286, 2.009, 6.962], [9.665, 8.575, 5.487], [4.387, 8.602, 5.06], [1.472, 3.075, 11.905], [6.776, 9.222, 8.517], [4.195, 4.097, 8.75], [4.741, 5.126, 13.212], [8.072, 8.752, 7.653], [3.233, 10.352, 15.849], [0.046, 6.097, 10.159], [1.938, 3.24, 6.702], [6.789, 0.124, 9.306], [6.519, 6.73, 12.08], [9.336, 5.182, 9.658], [1.843, 8.073, 8.176], [3.144, 2.26, 6.223], [7.422, 7.189, 10.759], [1.388, 6.0, 6.177], [5.765, 2.356, 10.317], [4.971, 0.527, 5.47], [0.101, 6.3, 14.339], [1.742, 9.541, 5.278], [6.783, 3.787, 12.429], [8.966, 5.626, 8.172], [8.028, 5.698, 10.445], [5.936, 5.216, 12.15], [0.643, 9.047, 7.635], [0.4, 2.81, 6.398], [9.976, 1.989, 9.938], [2.182, 4.626, 5.939], [3.402, 8.973, 16.73], [5.528, 4.936, 10.6], [7.006, 9.18, 5.225], [5.868, 2.868, 5.914], [1.496, 6.551, 7.708], [10.315, 5.756, 5.879], [0.83, 7.552, 13.631], [6.552, 7.961, 9.58], [8.16, 8.385, 6.058], [5.324, 0.868, 9.385], [8.824, 1.135, 10.609], [10.125, 0.452, 6.007], [8.85, 5.644, 6.548], [2.7, 3.35, 10.871], [0.329, 9.528, 6.097], [1.836, 8.099, 9.783], [4.987, 1.571, 7.974], [0.509, 4.302, 12.3], [1.424, 7.172, 12.149], [9.874, 1.693, 6.979], [8.582, 8.213, 11.144], [4.249, 0.086, 10.136], [2.157, 7.042, 5.2], [6.86, 1.228, 12.618], [5.959, 2.387, 12.033], [2.57, 5.694, 10.086], [0.697, 1.911, 11.054], [5.635, 9.435, 7.39], [4.702, 1.822, 6.381], [6.578, 3.609, 8.276], [3.113, 8.473, 7.252], [1.439, 6.726, 10.604], [9.019, 3.521, 19.13], [1.97, 3.516, 8.287], [2.779, 4.203, 9.503], [10.328, 1.296, 8.464], [8.047, 4.34, 6.084], [5.578, 3.831, 9.459], [7.188, 3.207, 6.806], [5.518, 9.542, 5.776], [3.633, 2.31, 20.957], [10.632, 0.84, 22.35], [1.911, 2.55, 17.343], [7.129, 2.31, 20.962], [5.378, 4.797, 22.727], [5.384, 7.238, 22.778], [5.307, 3.659, 18.94], [5.385, 10.047, 22.723], [8.85, 8.708, 19.113], [5.1, 7.213, 15.179], [5.386, 2.745, 15.23], [3.65, 4.77, 18.69], [4.516, 10.356, 14.871], [9.2, 2.317, 17.711], [10.63, 4.838, 20.77], [10.627, 7.561, 20.965], [10.638, 10.089, 20.766], [7.378, 2.719, 16.864], [1.885, 10.044, 22.721], [3.933, 3.598, 14.163], [3.63, 4.838, 20.772], [3.794, 9.85, 18.645], [10.631, 2.312, 20.964], [7.143, 9.806, 18.621], [8.654, 0.651, 18.59], [3.631, 7.559, 20.968], [8.879, 4.797, 22.726], [9.197, 1.131, 15.914], [7.135, 7.557, 20.959], [3.284, 6.878, 15.726], [10.427, 10.284, 15.086], [0.601, 1.274, 18.09], [1.885, 1.986, 22.774], [3.634, 0.84, 22.348], [5.996, 8.97, 15.089], [8.877, 7.242, 22.785], [4.495, 2.425, 12.626], [2.598, 5.09, 14.908], [3.342, 0.935, 17.138], [3.637, 10.084, 20.767], [7.131, 6.091, 22.354], [8.879, 3.427, 21.252], [7.366, 9.326, 13.8], [2.027, 3.627, 19.005], [3.666, 3.571, 16.962], [9.604, 3.584, 9.724], [7.13, 0.842, 22.353], [8.88, 8.677, 21.25], [3.227, 6.338, 17.637], [1.878, 4.794, 22.726], [8.885, 10.05, 22.718], [5.541, 0.712, 18.339], [0.563, 4.392, 14.341], [1.88, 8.675, 21.25], [1.846, 0.357, 15.187], [0.546, 3.442, 16.305], [5.339, 8.741, 19.108], [5.379, 1.99, 22.78], [5.38, 3.429, 21.252], [5.384, 8.675, 21.251], [1.875, 7.236, 22.78], [7.132, 10.087, 20.769], [10.626, 6.09, 22.356], [5.472, 2.457, 17.32], [9.127, 3.838, 14.488], [1.882, 3.428, 21.25], [3.628, 6.089, 22.357], [9.512, 0.918, 13.512], [8.879, 1.99, 22.779], [7.132, 4.835, 20.771], [10.478, 9.894, 18.606], [2.108, 7.974, 14.544], [1.892, 9.18, 19.076], [6.939, 9.268, 16.731], [8.532, 10.117, 12.131], [2.696, 10.175, 12.178], [7.9, 2.266, 14.541], [2.042, 2.818, 13.46], [10.385, 8.882, 13.562], [9.92, 6.091, 18.152], [10.434, 9.223, 16.737]]}, "run_times": ["melt and quench of 2 cells with the learned potential PET-MAD, 64 runs (153 atoms): 3,071 to 5,132 s each on 4 vCPUs (AMD EPYC, Intel Xeon).", "r²SCAN relaxation, 125 runs (153 atoms): 310 to 4,930 s each on 16 vCPUs (AMD EPYC, Intel Xeon).", "HSE06 single point, 4 runs (153 atoms): 398 to 984 s each on 16 vCPUs (AMD EPYC, Intel Xeon).", "r²SCAN relaxation, with no result as it passed its time limit: 21,604 s on 16 vCPUs (AMD EPYC)."]}